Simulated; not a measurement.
{"formula": "KLi2Np3S8", "space_group": "R3m", "property": "refractive index and optical absorption", "method": {"name": "r²SCAN+rVV10 by independent particles, moved to HSE06's gap, without excitons, local fields, phonons or spin–orbit coupling", "program": "dft", "known_error": "We have no test on magnets, and in our tests on 54 other crystals with direct gaps over 1.2 eV, it missed the refractive index measured below the gap by 3% on average."}, "notes": ["Spin–orbit coupling, which is left out, splits a partly filled f shell, and may change the gap and this spectrum markedly.", "The onsets share the error of HSE06's gap. We have no test on such magnets, and in our tests on four magnetic dioxides of actinides HSE06 missed the measured gap by 0.3 eV on average.", "Coordinates of k are in the reciprocal axes of the conventional cell.", "The remaining notes are on the crystal's structure and ground state.", "A partly filled 5f shell has several states in r²SCAN, and a calculation can end in one that is up to 0.1 eV per atom above the lowest, with another gap and another ranking of the magnetic orders.", "The ground state's moments on neptunium are the spins alone, without the orbital moments that spin–orbit coupling brings. The real moments on neptunium, and their order, may be quite different, or they may vanish.", "r²SCAN puts the filled 5f levels of neptunium too high and the empty ones too low, so the real gap may be much wider than r²SCAN's.", "With spin–orbit coupling a gap in r²SCAN+rVV10 is usually too narrow, so it needn't be nearer the real one than the gap without.", "r²SCAN+rVV10 can choose the wrong magnetic order, or give one to a crystal that really has none."], "caution": "Some of these results are doubtful; see the notes after them.", "values": {"refractive_index_at_long_wavelengths": 2.59, "electronic_permittivity": 6.71, "refractive_index_at_589_nm": 2.59, "refractive_index_at_589_nm_by_polarisation": {"across c": 2.69, "along c": 2.41}, "birefringence_at_long_wavelengths": 0.446, "birefringence_at_589_nm": 0.377, "abbe_number": null, "onset_of_direct_absorption_at_1_per_μm_eV": 1.4, "onset_above_band_gap_eV": 0.07, "onset_of_direct_absorption_at_10_per_μm_eV": 1.62, "direct_absorption_at_589_nm_per_μm": 13, "efficiency_of_an_ideal_solar_cell_0.5_μm_thick_by_direct_absorption_percent": 31.1}, "structure": {"cell": {"a": 8.245, "c": 17.692}, "sites": [["K", "3a", 0, 0, 0], ["Li", "3a", 0, 0, 0.186], ["Li", "3a", 0, 0, 0.5603], ["Np", "9b", 0.1691, 0.8309, 0.3985], ["S", "3a", 0, 0, 0.322], ["S", "3a", 0, 0, 0.8117], ["S", "9b", 0.1362, 0.8638, 0.6489], ["S", "9b", 0.1723, 0.8277, 0.1366]], "relaxed_in": "r²SCAN+rVV10", "starting_structure": "a calculated one from the Alexandria database"}, "ground_state": {"method": "r²SCAN+rVV10", "program": "dft", "energy_above_hull_meV_per_atom": 125, "magnetic_order": "ferromagnetic", "kind_of_order_is_decided_in_this_method": false}, "notes_on_the_results": {"notes": ["Every transition is moved up by 0.77 eV, which makes the least direct gap 1.37 eV, as in HSE06. The band gap in HSE06 is 1.33 eV, and without phonons nothing is absorbed between the two.", "The transition across r²SCAN+rVV10's least direct gap, at the zone-boundary point k = (0.5, 0, 0.5), is weak: its Kane energy 2|p|²/m is 0.01 eV, as a mean over polarisations (0.02 across c and 0.00 along c). No transition at that point up to 3.0 eV higher has a mean Kane energy of 1 eV.", "Some polarisation reaches 1 per μm at 1.37 eV, and at 1.56 eV all of them do, a spread of 0.19 eV. By axis, it is first reached at 1.39 eV across c and 1.52 eV along c.", "Up to 8 eV, the mean ε₂, smoothed by 0.1 eV, has peaks of 3.8 at 1.7 eV and 5.3 at 4.6 eV.", "Light of 589 nm lies above the direct gap, so the index there is the real part of a complex one, which we haven't tested and which can change fast with the wavelength. The mean index doesn't rise from 656 nm to 486, where it is 2.60 and 2.54, so it has no Abbe number.", "Sunlight (AM1.5G) offers 35.3 mA/cm² above the band gap of 1.33 eV, of which a film 500 nm thick on a mirror, with no reflection at its front, absorbs 32.9. With only the radiative loss of a perfect absorber with that gap, a film's efficiency would be 31.1%. That is as uncertain as the absorption near the edge.", "The shift exceeds the gap that it corrects, so the strength of the absorption near the edge is uncertain. Where that absorption is strong, the index is uncertain too, even at long wavelengths. In a magnet one shift for all transitions is crude, and those within an ion's own shell, which colour many such crystals, are missing. Its magnetic order, with its orbitals, has less symmetry than the given structure, and so adds to any difference between polarisations. Domains, or warmth, would average that part out. With Np, spin–orbit coupling could lower the edge by anything from almost nothing to about 1.2 eV, and no value from this spectrum is corrected for that. If p, d or f levels of Np form a band edge, spin–orbit coupling mixes them, which can brighten a weak or forbidden transition, though not one that parity forbids, and can shrink the spread between polarisations. r²SCAN+rVV10 misplaces the f levels of Np, so the transitions from or to them are unreliable.", "The order of its spins splits polarisations that the given structure makes alike, so the spread of the onsets is unsure, and the birefringence may owe something to that order.", "The remaining notes are on the crystal's structure and ground state.", "The crystal's relaxation moved far from the starting structure.", "The magnetic order is undecided, since an order that lay near or below parallel spins in rougher runs has no final run on this structure.", "A distortion to a lower symmetry strains the crystal by up to 0.5% and shifts atoms by up to 0.08 Å, which is averaged out in the structure that is given."]}, "run_times": {"this_property": ["HSE06 single point with band energies, with its SCF unconverged, 2 runs (14 atoms, 3×3×3 k-mesh, bands at 10 k-points, spin-polarised): 1.8 to 2.9 min each on 16 vCPUs (Intel Xeon).", "PBEsol+U single point, 4 runs (14 atoms, 8 k-points, spin-polarised): 11 to 85 s each on 4 vCPUs (AMD EPYC), summing to 2.3 min.", "PBEsol+U search for the lowest filling of the orbitals (14 atoms, 8 k-points, spin-polarised, light settings): 83 s on 4 vCPUs (AMD EPYC).", "HSE06 single point with band energies (14 atoms, 3×3×3 k-mesh, bands at 10 k-points, spin-polarised): 33 min on 16 vCPUs (Intel Xeon).", "r²SCAN+rVV10 single point with independent-particle optics, with its SCF unconverged (14 atoms, 5×5×5 k-mesh, 100 empty bands, spin-polarised): 15 min on 16 vCPUs (Intel Xeon).", "r²SCAN+rVV10 single point with independent-particle optics (14 atoms, 5×5×5 k-mesh, 100 empty bands, k·p interpolation between the k-points, spin-polarised): 18 min on 32 vCPUs (AMD EPYC).", "r²SCAN+rVV10 single point with independent-particle optics (14 atoms, 5×5×5 k-mesh, 1 k-point for the optics, 58 empty bands, spin-polarised): 11 min on 16 vCPUs (Intel Xeon).", "Together these used 27 vCPU-hours."]}}